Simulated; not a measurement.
{"formula": "Ti4AuSiC2", "space_group": "P-6m2", "property": "electric field gradients and quadrupole couplings", "method": {"name": "r²SCAN", "program": "dft", "known_error": "These runs use's own PAW data, which differ from the ground state's."}, "notes": ["The gradients are for atoms at rest. Vzz is the tensor's principal value of largest size. A coupling is the size of eQVzz/h, for the isotope's tabulated quadrupole moment Q (Stone, IAEA, INDC(NDS)-0833, 2021). A site's number counts its element's sites in the structure's order.", "Spin–orbit coupling is left out, which can move the gradients at and beside Au. In our tests it moved some heavy elements' by next to nothing, and Bi's in Bi₂Se₃ by over half."], "caution": "Some of these results are doubtful; see the notes after them.", "structure": {"cell": {"a": 3.055, "c": 13.22}, "sites": [["Ti", "2g", 0, 0, 0.3468], ["Ti", "2h", "1/3", "2/3", 0.1702], ["Au", "1a", 0, 0, 0], ["Si", "1d", "1/3", "2/3", 0.5], ["C", "2i", "2/3", "1/3", 0.2571]], "relaxed_in": "r²SCAN", "starting_structure": "a calculated one from the Open Quantum Materials Database"}, "values": {"sites": {"Ti1": {"Vzz_1e21_V_per_m2": 0.91, "asymmetry": 0.0, "isotope": "49Ti", "quadrupole_coupling_size_MHz": 5.45, "highest_NQR_line_MHz": 1.17}, "Ti2": {"Vzz_1e21_V_per_m2": 2.04, "asymmetry": 0.0, "isotope": "49Ti", "quadrupole_coupling_size_MHz": 12.2, "highest_NQR_line_MHz": 2.61}, "Au": {"Vzz_1e21_V_per_m2": -34.7, "asymmetry": 0.0, "Vzz_axis": "along c", "isotope": "197Au", "quadrupole_coupling_size_MHz": 458, "highest_NQR_line_MHz": 229}, "Si": {"Vzz_1e21_V_per_m2": -8.82, "asymmetry": 0.0}, "C": {"Vzz_1e21_V_per_m2": 0.13, "asymmetry": 0.0}}}, "ground_state": {"method": "r²SCAN", "program": "dft", "energy_above_hull_meV_per_atom": 47, "magnetic_order": "none"}, "notes_on_the_results": {"notes": ["By Löwdin's projections in the DFT code, Au's d orbitals hold 9.61 electrons, and dxy + dx²−y² − (dxz + dyz)/2 − dz² is +0.07, with z along the axis of Vzz. These counts move charge from anions to cations, so they compare only between sites with like neighbours, and to about 0.03 electron. A positive imbalance makes Vzz more positive, but uneven p orbitals, which aren't counted, often outweigh it.", "The gradient at Au is less sure than the known error says. Those of linear gold(I) were 11 to 38% too small, and those of square-planar gold(III) up to 1.9 mm/s off, most of all where the measured one is near zero.", "At Ti1, Ti2, Si and C, a coarser mesh of k-points may change the gradient by up to a quarter, or by 0.04 × 10²¹ V/m² where it is small."]}, "run_times": {"this_property": ["r²SCAN single point with electric field gradients (8 atoms, 5,103 k-points): 84 s on 4 vCPUs (Intel Xeon).", "r²SCAN single point with electric field gradients on a coarser k-mesh as a check (8 atoms, 2,205 k-points): 19 s on 4 vCPUs (Intel Xeon).", "r²SCAN single point (8 atoms, 1,024 k-points): 18 s on 4 vCPUs (AMD EPYC).", "Together these used 8.1 vCPU-minutes."]}}